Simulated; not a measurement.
{"formula": "Nb2RuSi2", "space_group": "P4/mbm", "property": "band gap", "method": {"name": "HSE06, without phonons or spin–orbit coupling", "program": "dft", "known_error": "In our tests HSE06 closed several narrow gaps, of up to 0.3 eV, and an optical one of 0.75 eV. A zero can also be false where the real crystal has a lower symmetry."}, "structure": {"cell": {"a": 6.09, "c": 4.079}, "sites": [["Nb", "4g", 0.1598, 0.6598, 0], ["Ru", "2b", 0, 0, 0.5], ["Si", "4h", 0.3611, 0.8611, 0.5]], "relaxed_in": "r²SCAN", "starting_structure": "a calculated one from the Alexandria database"}, "values": {"band_gap_eV": 0.0}, "ground_state": {"method": "r²SCAN", "program": "dft", "energy_above_hull_meV_per_atom": 56, "band_gap_eV": 0.0, "magnetic_order": "none"}, "notes_on_the_results": {"notes": ["The valence and conduction bands overlap, by at least 0.07 eV."]}, "run_times": {"this_property": ["HSE06 single point with band energies (10 atoms, 175 k-points, bands at 14 k-points): 28 s on 16 vCPUs (AMD EPYC)."]}}